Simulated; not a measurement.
{"formula": "Fe4CuZn5", "space_group": "P4/mmm", "property": "relaxed structure and formation energy", "method": {"name": "r²SCAN", "program": "dft", "known_error": "On magnetic metals in our tests, it missed measured formation enthalpies by 0.08 eV per atom and volumes by 2% on average. Its competing phases and elements may have used any of our builds. Put on one zero, their energies agreed within 0.13 meV per atom in nine of ten, but about one magnetic run in fifty ended in another state."}, "notes": ["A learned potential took the relaxation's first steps, and DFT finished it. No distortion of lower symmetry was looked for, except any that an order of spins or orbitals brings, so the crystal may be unstable against one.", "The hull is built from a list of measured and predicted phases of these elements, in the same method. Most of those were relaxed by a learned potential and then loosely by DFT, which in a few left the potential's cell as it was.", "In our tests the cohesive energies of 22 transition metals missed by 0.4 eV per atom on average, and a compound carries its elements' errors in proportion.", "The states at the Fermi level are averaged over about 0.1 eV.", "A label such as Fe1 counts that element's sites, in the structure's order.", "The formation energy is relative to ferromagnetic bcc Fe, fcc Cu and hcp Zn.", "Our list of phases has no other structure of this formula, so none was compared.", "r²SCAN puts the magnetic metals Cr, Fe and Co too low in energy beside many of their compounds, so one that has been made can seem unstable, most of all where that element is among its competing phases. In our tests, the formation energies of CoSb, Co₂P, Zr₂Co, HfCo₂, FeGe, FeSi and Cr₃Si lay about 0.1 to 0.2 eV per atom above measured ones, but those of Pt's alloys with Cr or Fe (CrPt₃, FePt, FePt₃ and Fe₃Pt) lay about as far below.", "r²SCAN can give a metal moments that are too large, or that the real one lacks, and can choose the wrong order."], "caution": "Some of these results are doubtful; see the notes after them.", "structure": {"cell": {"a": 2.552, "c": 19.193}, "sites": [["Fe", "2g", 0, 0, 0.1979], ["Fe", "2g", 0, 0, 0.3994], ["Cu", "1a", 0, 0, 0], ["Zn", "1d", 0.5, 0.5, 0.5], ["Zn", "2h", 0.5, 0.5, 0.0981], ["Zn", "2h", 0.5, 0.5, 0.2988]], "relaxed_in": "r²SCAN", "before_relaxation": {"source": "a calculated one from the Alexandria database", "space_group": "P4/mmm", "cell": {"a": 2.593, "c": 18.965}, "sites": [["Fe", "2g", 0, 0, 0.1995], ["Fe", "2g", 0, 0, 0.3999], ["Cu", "1a", 0, 0, 0], ["Zn", "1d", 0.5, 0.5, 0.5], ["Zn", "2h", 0.5, 0.5, 0.1005], ["Zn", "2h", 0.5, 0.5, 0.2997]]}}, "values": {"formation_energy_eV_per_atom": -0.026, "energy_above_hull_meV_per_atom": 22, "cohesive_energy_eV_per_atom": 3.02, "band_gap_eV": 0.0, "states_at_fermi_level_per_eV_per_atom": 0.4, "unenhanced_sommerfeld_coefficient_mJ_per_K2_per_mol_of_atoms": 0.95, "density_g_per_cm3": 8.15, "volume_Å3_per_atom": 12.5, "magnetic_order": "antiferromagnetic", "kind_of_order_is_decided_in_this_method": false, "net_moment_μB_per_formula_unit": 0.0, "dimensions_of_bonding": 3, "is_polar": false, "nearest_neighbours_Å": {"Cu–Cu": 2.55, "Fe–Fe": 2.55, "Zn–Zn": 2.55}, "neighbours": {"Fe1": "4 Fe at 2.55 Å and 8 Zn (4 at 2.63 and 4 at 2.65 Å) [cuboctahedron]", "Fe2": "4 Fe at 2.55 Å and 8 Zn at 2.64 Å [cuboctahedron]", "Cu": "4 Cu at 2.55 Å and 8 Zn at 2.61 Å [cuboctahedron]", "Zn1": "4 Zn at 2.55 Å and 8 Fe at 2.64 Å [cuboctahedron]", "Zn2": "4 Zn at 2.55 Å, 4 Cu at 2.61 Å and 4 Fe at 2.63 Å [cuboctahedron]", "Zn3": "4 Zn at 2.55 Å and 8 Fe (4 at 2.64 and 4 at 2.65 Å) [cuboctahedron]"}, "shortest_distances_of_other_pairs_Å": {"Fe–Cu": 3.8}, "lowest_mixture_of_other_formulas": [{"formula": "Fe4Zn9", "space_group": "I-43m", "share_of_atoms": 0.425, "formation_energy_eV_per_atom": -0.031, "structure_is_from": "the Materials Project"}, {"formula": "Cu17Zn35", "space_group": "P1", "share_of_atoms": 0.306, "formation_energy_eV_per_atom": -0.115, "structure_is_from": "the Materials Project"}, {"formula": "Fe", "share_of_atoms": 0.269}], "energy_above_that_mixture_meV_per_atom": 22}, "notes_on_the_results": {"notes": ["The magnetic order is undecided, since the lowest states are too close to rank with confidence."]}, "run_times": {"relaxation_and_ground_state": ["The learned potential PET-OMat, first guess at the structure, which DFT may not use (10 atoms): 8 s on 4 vCPUs (Intel Xeon).", "r²SCAN single point, 12 runs: from 10 s (10 atoms, 242 k-points, light settings) to 44 s (20 atoms, 121 k-points, spin-polarised, light settings) on 4 vCPUs, summing to 4.8 min.", "r²SCAN single point, 15 runs (spin-polarised): from 10 s (20 atoms, 196 k-points, light settings) to 45 s (40 atoms, 64 k-points, light settings) on 16 vCPUs, summing to 4.6 min.", "r²SCAN relaxation (10 atoms, 288 k-points, spin-polarised, 6 steps): 19 s on 16 vCPUs (AMD EPYC).", "r²SCAN single point, 5 runs (20 atoms, spin-polarised, light settings): from 72 s (121 k-points) to 2.9 min (128 k-points) on 4 vCPUs, summing to 8.0 min.", "r²SCAN single point (20 atoms, 507 k-points, spin-polarised): 84 s on 16 vCPUs (AMD EPYC).", "r²SCAN relaxation, 2 runs (20 atoms, spin-polarised): 3.6 min (144 k-points, 7 steps) and 4.8 min (507 k-points, 10 steps) on 16 vCPUs (AMD EPYC).", "r²SCAN single point with band energies (20 atoms, 392 k-points, bands at 146 k-points, spin-polarised): 54 s on 16 vCPUs (AMD EPYC).", "Together these used 5.0 vCPU-hours."]}}